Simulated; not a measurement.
{"formula": "HfNiSb", "space_group": "P-6m2", "property": "optical response and colour of a metal", "method": {"name": "r²SCAN", "program": "dft", "known_error": "In our tests on 21 metals, its reflectance near 633 nm missed the measured one by 4 percentage points in the median, but by 19 to 28 in copper, TiN and AuAl₂, and in an earlier test by 38 in VN."}, "notes": ["The spectrum is that of independent particles, without local fields or spin–orbit coupling. The free electrons' damping isn't calculated, but taken as 0.1 eV. The transitions between bands are smeared by 0.1 eV, and their lifetimes, which would smooth peaks and dips, are left out.", "A reflectance is a flat surface's at normal incidence, and the colour is that of its mirror reflection in daylight. They and ε are means over polarisations. The film is free-standing and has that mean ε, and the sunlight is AM1.5G. The sphere is far smaller than the wavelength, and a value for a range is a mean over photon energy. The dip is the lowest clear local minimum from 390 to 750 nm, and its place is only rough.", "The lowest plasmon is taken as the first energy at which ε₁ rises through zero with an ε₂ under 2, or under 5 if that zero is sharp. The strongest peak of energy loss can lie far higher. Over 8 eV ε₁ often grazes zero, so the plasmon can be many eV wide, and another zero could have counted. Its energy hasn't been tested against measurement."], "caution": "The crystal's structure or ground state is in some doubt; see the notes after the results.", "values": {"unscreened_plasma_energy_of_free_electrons_eV": 4.26, "least_unscreened_plasma_energy_over_polarisations_eV": 3.99, "polarisation_of_plasmon_and_onset": "along c", "lowest_plasmon_eV": 17.55, "interband_onset_eV": null, "reflectance_percent": {"450 nm": 47, "550 nm": 48, "633 nm": 43, "650 nm": 43}, "permittivity_at_633_nm": {"ε1": 8.6, "ε2": 15}, "dip_in_reflectance": {"wavelength_nm": 650, "reflectance_percent": 43}, "interband_ε2": {"0.5 eV": 6.9, "0.75 eV": 17, "1 eV": 14, "1.25 eV": 19, "1.5 eV": 17, "2 eV": 15, "3 eV": 13, "5 eV": 10}, "colour_CIELAB": {"L*": 74, "a*": -3, "b*": 0, "C*": 3}, "sunlight_absorbed_by_an_opaque_piece_percent": 52, "daylight_through_a_10_nm_film_percent": 25, "width_of_hyperbolic_range_eV": 0.0, "absorption_of_a_small_sphere_in_water_um2_per_um3": {"400 to 700 nm": 12, "700 to 1350 nm": 6.3}, "mean_interband_ε2_from_800_to_2500_nm": 16}, "structure": {"cell": {"a": 4.141, "c": 3.674}, "sites": [["Hf", "1a", 0, 0, 0], ["Ni", "1d", "1/3", "2/3", 0.5], ["Sb", "1f", "2/3", "1/3", 0.5]], "relaxed_in": "r²SCAN", "starting_structure": "a guess, made by putting other elements into a known structure and scaling its cell"}, "ground_state": {"method": "r²SCAN", "program": "dft", "energy_above_hull_meV_per_atom": 217, "magnetic_order": "none"}, "notes_on_the_results": {"notes": ["The free electrons' plasma energy is 4.26 eV (4.0 across c and 4.8 along c). The plasmon is given for light polarised along c, where the crystal conducts best. That polarisation's ε₁ first rises through zero at 1.15 eV, but with an ε₂ of 14 that is too damped to count as a plasmon. The lowest zero that is sharp, or has little loss, is the plasmon at 17.55 eV.", "Up to 8 eV, the mean ε₂ of the transitions between bands has local peaks of 19 at 1.4 eV, 19 at 2.3 eV, 15 at 4.2 eV and 11 at 6.5 eV. For light polarised along c, the ε₂ of the transitions between bands is already over 1 at 0.3 eV, the lowest energy that is looked at, so no onset is given. A clear window, in which it stays under 1 just above the plasmon, is looked for only where the plasmon lies under 5 eV.", "At 633 nm, depending on the polarisation, it reflects 47% across c and 37% along c, a contrast of 9 points by the unrounded values.", "The absorption of a small sphere of it in water has no strong, clear peak between 0.5 and 5 eV, but rises to 48 μm² per μm³ by 5 eV. The sphere's plasmon needs ε₁ near −3.5 and a small ε₂.", "From 4.32 eV to 6.32 eV, ε₁ is negative for one polarisation and positive for another, and that is the widest of several such stretches. But to count as hyperbolic it has to be larger in size than ε₂ in both, and no such range is 0.05 eV wide. Within that stretch it comes nearest at 4.72 eV, where ε is −3.5 + 13i across c and 3.0 + 11i along c.", "The remaining notes are on the crystal's structure and ground state.", "Another structure of this formula, one from the Materials Project in space group Pnma, lies 108 meV per atom below the crystal."]}, "run_times": {"this_property": ["r²SCAN single point with independent-particle optics (3 atoms, 1,452 k-points, 57 bands, k·p interpolation between the k-points): 45 s on 4 vCPUs (AMD EPYC)."]}}